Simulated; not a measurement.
{"formula": "Cu(C4H4N2)(SCN)", "space_group": "P2_1", "property": "Pockels effect", "method": {"name": "r²SCAN perturbation theory for χ⁽²⁾, the Raman tensors and the Born charges, and r²SCAN+rVV10 finite displacements for the vibrations at Γ, in a clamped cell at 0 K and at low optical frequency", "program": "The DFT code, with our own scripts for combining those by Veithen, Gonze and Ghosez's formula", "known_error": "In our tests on three crystals whose gaps in r²SCAN are under 1.5 eV, CdSe's r was 0.9 times the measured one, GaAs's 1.4 times, and CuCl's had the wrong sign."}, "notes": ["r is in Voigt's notation, with x along a, y along b and z normal to both. Symmetry gives the entries that aren't listed, and all change sign in the inverted crystal.", "Each largest value is over all polarisations of the light and directions of the field. The field's sense, which isn't given, is the one that makes r positive, and its parts' signs follow that.", "A field E changes the refractive index n by −n³rE/2.", "A direction in square brackets is a lattice vector's.", "The electrons' and the ions' parts are given for the six largest entries only.", "The remaining notes are on the crystal's structure and ground state.", "r²SCAN+rVV10 puts Cu's and Ag's filled d levels too high, so such a compound's gap is typically 0.6 to 1.1 eV too narrow, and can close."], "structure": {"cell": {"a": 3.695, "b": 10.457, "c": 8.198, "beta": 98.17}, "sites": [["Cu", "2a", 0.2016, 0, 0.0967], ["C", "2a", 0.1078, 0.8489, 0.5483], ["C", "2a", 0.194, 0.7192, 0.5462], ["C", "2a", 0.2881, 0.2895, 0.0848], ["C", "2a", 0.3052, 0.6728, 0.404], ["C", "2a", 0.3201, 0.7581, 0.2753], ["N", "2a", 0.1264, 0.928, 0.4229], ["N", "2a", 0.2335, 0.8818, 0.2854], ["N", "2a", 0.2443, 0.1789, 0.097], ["H", "2a", 0.019, 0.893, 0.6557], ["H", "2a", 0.1707, 0.6583, 0.6508], ["H", "2a", 0.3812, 0.5738, 0.3914], ["H", "2a", 0.403, 0.7285, 0.1595], ["S", "2a", 0.3452, 0.4447, 0.0697]], "relaxed_in": "r²SCAN+rVV10", "starting_structure": "a measured one from the Crystallography Open Database"}, "values": {"largest_r_pm_per_V": 6.29, "largest_n3r_pm_per_V": 43.3, "largest_n3r_over_the_permittivity_along_the_field_pm_per_V": 8.21, "of_the_largest_r": {"light_polarised": "along [101]", "field": "along b", "electrons_part_pm_per_V": 4.51, "ions_part_pm_per_V": 1.78, "clamped_permittivity_along_the_field": 5.27, "vibrations_that_give_most": [{"frequency_cm-1": 74, "part_pm_per_V": 1.13, "kinetic_energy": "76% on C"}, {"frequency_cm-1": 32, "part_pm_per_V": 0.51, "kinetic_energy": "58% on Cu, 21% on S and 16% on N"}]}, "of_the_largest_n3r": {"light_polarised": "along b", "field": "along b", "refractive_index": 2.182, "r_pm_per_V": 4.16, "electrons_part_pm_per_V": 3.83, "ions_part_pm_per_V": 0.33, "vibrations_that_give_most": [{"frequency_cm-1": 2133, "part_pm_per_V": -0.42, "kinetic_energy": "59% on C and 41% on N"}, {"frequency_cm-1": 36, "part_pm_per_V": 0.38, "kinetic_energy": "52% on Cu, 15% on S, 15% on N and 15% on C"}]}, "r_pm_per_V": {"r32": -5.94, "r22": 4.16, "r43": -3.31, "r12": -2.17, "r61": 2.01, "r52": -1.21, "r63": 0.46, "r41": 0.09}, "electrons_parts_pm_per_V": {"r32": -4.46, "r22": 3.83, "r43": -3.38, "r12": -1.07, "r61": -0.65, "r52": -0.63}, "ions_parts_pm_per_V": {"r32": -1.48, "r22": 0.33, "r43": 0.06, "r12": -1.1, "r61": 2.65, "r52": -0.58}, "refractive_indices_for_light_polarised": {"at θ = 73° from z and φ = 0° from x": 1.712, "at θ = 17° from z and φ = 180° from x": 1.924, "along b": 2.182}}, "ground_state": {"method": "r²SCAN+rVV10", "program": "dft", "energy_above_hull_meV_per_atom": 309, "magnetic_order": "none"}, "notes_on_the_results": {"notes": ["The electrons' response keeps r²SCAN's own gap, which is about 1.5 eV on its k-mesh, though a mesh can miss the band edges. The cell is clamped, as above its acoustic resonances, so the part that a piezoelectric strain adds is left out.", "An assumed error of 0.06 eV/Å² in the force constants could change the largest r by about 1.07 pm/V.", "With the force constants stiffer by an assumed error of 0.06 eV/Å², the r in the largest n³r would be about 3.74 pm/V. With them as much softer, it could change far more.", "The ratio of n³r to the clamped permittivity along the field is largest for about the same light and field as n³r. That permittivity is 5.27.", "The CN groups and groups that contain hydrogen are held in one orientation here. In a real crystal such groups often turn or are disordered, which can average their share of the effect away. Copper's filled 3d levels lie too high in r²SCAN, which often makes the gap far too narrow, so the electrons' response may be several times too large.", "The remaining notes are on the crystal's structure and ground state.", "Its volume ends 7% smaller than in the measured structure from which it began. The calculation leaves out thermal and zero-point expansion."]}, "run_times": {"this_property": ["r²SCAN DFPT Raman tensors and χ⁽²⁾ with their ground state (28 atoms, 54 k-points, further k-points of its own for the field's response): 2.3 min on 16 vCPUs (Intel Xeon).", "r²SCAN+rVV10 finite-difference Γ-point phonons with their ground state (28 atoms, 72 k-points): 24 min on 16 vCPUs (Intel Xeon).", "r²SCAN DFPT permittivity and Born charges with their ground state (28 atoms, 72 k-points, further k-points of its own for the field's response): 20 s on 16 vCPUs (AMD EPYC).", "Together these used 7.1 vCPU-hours."]}}